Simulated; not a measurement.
{"formula": "ZrSe2", "space_group": "P-3m1", "property": "the optical frequencies, with the atoms that move in each", "method": {"name": "lattice dynamics at Γ, starting from the crystal as relaxed in MS2", "program": "VASP 6.6.1", "run_in": "MS2", "as_run": ["VASP calculated the vibrations at Γ from displacements in MS2, for the relaxed crystal."], "in_general": "The harmonic frequencies at the zone centre of the primitive cell are calculated in the ground state's own method and magnetic order, for a metal or an insulator. They leave out the longitudinal shift, anharmonicity and the rest of the zone, so they can't show that a crystal is stable. Against 15 or more crystals' measurements, r²SCAN's and HSE06's highest frequency was typically 2 or 3% off, more if soft. Our DFT code gives the force constants, or VASP the forces on displaced atoms, from which our own scripts take them. The scripts impose the crystal's symmetry and the acoustic sum rule, and find the modes."}, "notes": ["VASP calculated the vibrations at Γ from displacements in MS2, for the relaxed crystal."], "values": {"lowest_optical_vibration_at_Γ_in_cm⁻¹": 105, "highest_vibration_at_Γ_without_the_longitudinal_shift_in_cm⁻¹": 251}, "structure": {"cell": {"a": 3.783, "c": 6.467}, "sites": [["Zr", "1a", 0, 0, 0], ["Se", "2d", "1/3", "2/3", 0.2434]], "relaxed_in": "MS2", "starting_structure": "a calculated one from the Materials Project"}, "notes_on_the_results": {"notes": ["Optical vibrations at Γ in cm⁻¹, each with the element that has the largest share of its kinetic energy: 105 (×2, 63% Zr), 145 (×2, 100% Se), 190 (100% Se), 251 (63% Zr). In a polar crystal these are the transverse frequencies.", "Each element's frequency in cm⁻¹, if one of its atoms moved in every primitive cell, all in step, with the other atoms held, as a root mean square over sites and directions: Zr 134 and Se 135. That leaves out the forces between an atom and its own copies, the nearest 3.8 Å away, so an atom that moved alone could be far faster. The root mean square of all the frequencies at Γ, with the three acoustic ones as zero, is 135 cm⁻¹."]}, "run_times": {"this_calculation": ["VASP, MS2 forces in one displaced cell for Γ phonons, 3 runs (3 atoms, 320 k-points): 32 to 78 s each on 16 vCPUs (AMD EPYC), summing to 2.5 min."]}}